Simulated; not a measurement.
{"formula": "Ta2GaC", "space_group": "P6_3/mmc", "property": "dilute substitutional solute", "of": {"solute": "V"}, "method": {"name": "r²SCAN supercell, relaxed in a fixed cell and corrected for its strain", "program": "dft", "known_error": "In pure non-magnetic metals, plain r²SCAN missed 22 measured heats of solution by 0.13 eV on average and up to 0.5, 32 changes of volume by 0.6 Å³ and up to 3.8, with transition metals' the worst, and 18 bindings with a vacancy by 0.07 eV and up to 0.2, and all three heats at saturation were 0.3 to 0.7 eV too high; no compound was checked."}, "notes": ["One atom of V took the place of one of Ta or Ga or C in a supercell of 72 atoms that repeats every 9.3 Å, and the atoms were relaxed in the fixed cell. Each of three unlike sites was calculated.", "The values leave out spin–orbit coupling."], "caution": "Some of these results are doubtful; see the notes after them.", "values": {"replaces": "Ta", "heat_of_solution_from_its_element_eV": -0.59, "chemical_potential_of_the_replaced_atom_for_that_heat_from_its_element_eV": -0.74, "heat_of_solution_at_saturation_eV": 0.21, "change_of_volume_Å3_per_solute_atom": -1.6}, "structure": {"cell": {"a": 3.105, "c": 13.572}, "sites": [["Ta", "4f", "1/3", "2/3", 0.5909], ["Ga", "2c", "1/3", "2/3", 0.25], ["C", "2a", 0, 0, 0]], "relaxed_in": "r²SCAN", "starting_structure": "a calculated one from the Materials Project"}, "ground_state": {"method": "r²SCAN", "program": "dft", "energy_above_hull_meV_per_atom": 0, "magnetic_order": "none"}, "notes_on_the_results": {"notes": ["Its heat of solution on Ta is −0.59 eV, counted from bcc V (space group Im-3m), so dissolving it gives off heat. That is for the growth of the host that favours the solute most, with a chemical potential, counted from the element at 0 K, of −0.74 eV for Ta, in equilibrium with solid Ta₅Ga₁₃ (structure by analogy) and solid Ta₃GaC₂ (structure by analogy). The heat would be 0.56 eV on Ga and 5.14 eV on C, in the growth that favours each. So those differences needn't be site preferences. The V prefers the site of Ta to that of Ga by 1.33 eV where the host is grown poorest in Ta, and the site of Ta to that of Ga by 0.91 eV where it is poorest in Ga or C. At saturation the heat on Ta is 0.21 eV, with chemical potentials, counted from the elements at 0 K, of −0.68 eV for V and −0.62 eV for Ta, in equilibrium with solid Ta₃GaC₂ (structure by analogy), solid V₂Ga₅ from the Materials Project and solid Ta₃V₂Ga₃C from our own calculations. That heat depends on how stable solid Ta₃GaC₂ and solid Ta₃V₂Ga₃C really are, for which only a predicted structure was used. The higher the heat at saturation, the less dissolves.", "With the V on Ta, relaxing moves the nearest atoms: 3 C by 0.04 Å inwards. The V ends 0.11 Å off the site, and as nearest neighbours has 3 C at 2.08 Å. By the cell's stress and the host's bulk modulus, each atom of V would shrink the crystal by 1.6 Å³, or 11% of a mean atom's volume. The V has next to no moment.", "On Ga the V would change the volume by +1.8 Å³, and has 6 Ta at 2.82 Å and 6 Ga at 2.98 Å. On C it would change the volume by +12.2 Å³, ends 0.86 Å off the site, and has 2 C at 2.25 Å and 5 Ta at 2.29 to 2.59 Å.", "No site between the atoms was calculated. Each cell was relaxed again after the V had been pushed 0.3 Å off its place, so that no symmetry could hold it. That lowered the cell's energy by 1.77 eV for the lone V on C, and the results above are for that form. A lower form may still have been missed. Zero-point motion and the entropy of vibrations are left out."]}, "run_times": {"this_property": ["Choice of a supercell: 2 s on 16 vCPUs (AMD EPYC).", "r²SCAN single point, 3 runs (8 atoms, 2,205 k-points): 11 to 18 s each on 4 vCPUs (Intel Xeon), summing to 44 s.", "r²SCAN relaxation in a fixed cell, 17 runs (72 atoms, 18 k-points): from 25 s (5 steps) to 5.8 min (spin-polarised, 10 steps) on 16 vCPUs (AMD EPYC), summing to 28 min.", "r²SCAN single point, 8 runs (72 atoms): from 33 s (18 k-points, spin-polarised) to 9.2 min (245 k-points) on 16 vCPUs (AMD EPYC), summing to 19 min.", "Together these used 13 vCPU-hours.", "Its runs, timed or not, include those on the perfect crystal, but not any shared ones behind its elements' energies and its competing phases."]}}